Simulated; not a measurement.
{"formula": "KInCl3", "space_group": "P-3", "property": "orbital make-up of the electronic states", "method": {"name": "r²SCAN+rVV10, with Löwdin's projections of the states", "program": "our DFT code", "known_error": "In our tests on 61 crystals, our DFT code and VASP agreed within 0.05 eV on a centre and 1 point on a share nine times in ten, but another choice of orbitals often changes a share by 10 to 60% of itself, and typically moves a centre by 0.1 eV, or by 0.3 for an early metal's d and 0.7 for a metal's p."}, "notes": ["Our DFT code projects the states on free atoms' orbitals, made orthogonal by Löwdin's method, and our own script averages over energy, so counts and shares are approximate.", "A shell's centre is the mean energy of the middle 80% of its filled states, over all its element's atoms, and its marks are the means around their 10% and 90% points. Its count includes its share of the bonds, so a formally empty shell has one too.", "Energies are from the valence-band top, and states are counted down to −17 eV. A shell may have gaps between its marks, so its centre is a mean and needn't be a level. Weight in a distant band can pull a mark far out, and the centre too.", "The shares of the highest filled and the lowest empty state are means over any states that are degenerate with them. Those within 0.3 eV can differ, since a flatter band nearby can outweigh that state.", "The rest of the states lies in shells that aren't named, such as most elements' outer s, or in no orbital, as between the atoms. Most metals' empty p shells aren't projected on, so their neighbours' counts and shares take in part of that weight.", "These states are calculated without spin–orbit coupling, which would split In 5p.", "The remaining notes are on the crystal's structure and ground state.", "The gap of a halide in r²SCAN+rVV10 is typically 25 to 35% too narrow, by our tests."], "values": {"filled_shells": {"K 3p": {"electrons_per_atom": 6.0, "centre_eV": -11.9, "lower_mark_eV": -12.0, "upper_mark_eV": -11.8}, "In 5s": {"electrons_per_atom": 1.0, "centre_eV": -4.54, "lower_mark_eV": -10.9, "upper_mark_eV": -0.2}, "In 5p": {"electrons_per_atom": 1.4, "centre_eV": null, "lower_mark_eV": null, "upper_mark_eV": -0.5}, "Cl 3p": {"electrons_per_atom": 5.5, "centre_eV": -1.86, "lower_mark_eV": -3.5, "upper_mark_eV": -1.1}}, "shares_within_0.3_eV_of_the_valence_band_top_percent": {"Cl 3p": 59, "In 5p": 20, "In 5s": 17, "the rest": 4}, "shares_within_0.3_eV_of_the_conduction_band_bottom_percent": {"In 5s": 59, "Cl 3p": 26, "In 5p": 2, "the rest": 14}, "shares_of_the_highest_filled_state_percent": {"Cl 3p": 57, "In 5p": 24, "In 5s": 16, "the rest": 3}, "shares_of_the_lowest_empty_state_percent": {"In 5s": 56, "Cl 3p": 22, "the rest": 22}}, "structure": {"cell": {"a": 7.993, "c": 10.461}, "sites": [["K", "2c", 0, 0, 0.2441], ["K", "2d", "1/3", "2/3", 0.3738], ["In", "2d", "1/3", "2/3", -0.0007], ["In", "2d", "1/3", "2/3", 0.7413], ["Cl", "6g", 0.0892, 0.3907, 0.1249], ["Cl", "6g", 0.0958, 0.3842, 0.6196]], "relaxed_in": "r²SCAN+rVV10", "starting_structure": "a calculated one from the Open Quantum Materials Database"}, "ground_state": {"method": "r²SCAN+rVV10", "program": "our DFT code", "energy_above_hull_meV_per_atom": 0, "magnetic_order": "none"}, "notes_on_the_results": {"notes": ["Part of In 5p lies far down, among the s bands, which pull its lower mark down to −14.6 eV, and can pull its centre too, which comes out at −5.09 eV, so neither is given as a value.", "The highest energy at which K 3p holds most of the states is −11.76 eV, and the next band begins 6.20 eV above that."]}, "run_times": {"this_property": ["Our DFT code, r²SCAN+rVV10 single point with density of states (20 atoms, 48 k-points, 384-point k-mesh for the density of states): 68 s on 16 vCPUs (Intel Xeon)."]}}